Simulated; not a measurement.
{"series": "Core levels after adsorption of the compounds SiX4 on Ir(111), with a quarter layer of O in fcc hollows (2×2)", "what_changes": "the ligands", "about": "These values are gathered from the members' own records, and the series may have further members that aren't given here. A pair of members is compared in the methods that have both. The methods disagree on it if two put it in opposite orders, each by more than any stated margin, and it's otherwise too close to tell if one is within that margin. Signs are counted likewise. A percentage is null where the mean size is within the margin. Agreement between methods doesn't show that they're right.", "quantities": [{"quantity": "Si 2p3/2 binding energy from the Fermi level, in eV", "methods_and_checks": ["Plane-wave PAW DFT in VASP 6.6.1, as the difference of total energies with and without a core hole, corrected on a surface for the hole's periodic images. Each functional takes the same structure, which r²SCAN+rVV10 in our DFT code relaxed, mostly from a learned potential's proposal. Each element's binding energies are tied to one measured line, so the functionals' agreement on their size shows little, and it's their changes between members that test them. The runs have a frozen core, and on our test molecules r²SCAN's 2p shifts of Al, Si, P and S were on average 6 to 7% larger than all-electron PySCF's, by up to 0.6 eV, and some metals' were off by as large a share or more. A small shift whose initial- and final-state parts nearly cancel can be off by a larger one. A member with unlike atoms of an element gives the sort that its note names. Unless the quantity names an element, that atom can be of another element from one member to the next, as the one that binds comes first. Outside metals each face has its own zero, its vacuum level, so a change of binding energy between faces includes that of their potentials, and spectra wouldn't show it as it stands. Members can differ in their site and coverage, and their own records have the known errors."], "members": [{"member": "SiCl4", "note": "2p3/2 of Si in SiCl4, bonded to 4 Cl; its sort is unchecked against measurements", "r²SCAN": 103.26, "RPBE": 103.03, "PBEsol": 102.96}, {"member": "SiBr4", "note": "2p3/2 of Si in SiBr4, bonded to 4 Br, and to O and Ir of the surface; its sort is unchecked against measurements", "r²SCAN": 101.37, "RPBE": 101.3, "PBEsol": 101.33}, {"member": "SiMe4", "note": "2p3/2 of Si in SiMe4, bonded to 4 C; its sort is unchecked against measurements", "r²SCAN": 99.61, "RPBE": 99.72, "PBEsol": 99.63}], "agreement": {"margin": 0.1, "all methods": {"on_each_member's_sign": {"agree": 3, "disagree": 0}, "on_each_pair's_order": {"agree": 3, "disagree": 0}}, "RPBE against r²SCAN": {"on_each_member's_sign": {"agree": 3, "disagree": 0}, "on_each_pair's_order": {"agree": 3, "disagree": 0}, "mean_difference": -0.0633, "mean_absolute_difference_as_percent_of_the_mean_size": 0.1, "mean_absolute_difference_in_changes_between_members_as_percent_of_their_mean_size": 9.3}, "PBEsol against r²SCAN": {"on_each_member's_sign": {"agree": 3, "disagree": 0}, "on_each_pair's_order": {"agree": 3, "disagree": 0}, "mean_difference": -0.107, "mean_absolute_difference_as_percent_of_the_mean_size": 0.1, "mean_absolute_difference_in_changes_between_members_as_percent_of_their_mean_size": 8.8}}}, {"quantity": "shift of the named atom's line from the free molecule's, in eV", "methods_and_checks": ["Plane-wave PAW DFT in VASP 6.6.1, as the difference of total energies with and without a core hole, corrected on a surface for the hole's periodic images. Each functional takes the same structure, which r²SCAN+rVV10 in our DFT code relaxed, mostly from a learned potential's proposal. Each element's binding energies are tied to one measured line, so the functionals' agreement on their size shows little, and it's their changes between members that test them. The runs have a frozen core, and on our test molecules r²SCAN's 2p shifts of Al, Si, P and S were on average 6 to 7% larger than all-electron PySCF's, by up to 0.6 eV, and some metals' were off by as large a share or more. A small shift whose initial- and final-state parts nearly cancel can be off by a larger one. A member with unlike atoms of an element gives the sort that its note names. Unless the quantity names an element, that atom can be of another element from one member to the next, as the one that binds comes first. Outside metals each face has its own zero, its vacuum level, so a change of binding energy between faces includes that of their potentials, and spectra wouldn't show it as it stands. Members can differ in their site and coverage, and their own records have the known errors."], "members": [{"member": "SiCl4", "note": "2p3/2 of Si in SiCl4, bonded to 4 Cl; counted from free SiCl4's Si bonded to 4 Cl; its sort is unchecked against measurements", "r²SCAN": -1.23, "RPBE": -1.41, "PBEsol": -1.29}, {"member": "SiBr4", "note": "2p3/2 of Si in SiBr4, bonded to 4 Br, and to O and Ir of the surface; counted from free SiBr4's Si bonded to 4 Br; its sort is unchecked against measurements", "r²SCAN": -2.57, "RPBE": -2.56, "PBEsol": -2.41}, {"member": "SiMe4", "note": "2p3/2 of Si in SiMe4, bonded to 4 C; counted from free SiMe4's Si bonded to 4 C; its sort is unchecked against measurements", "r²SCAN": -0.38, "RPBE": -0.45, "PBEsol": -0.37}], "agreement": {"margin": 0.1, "all methods": {"on_each_member's_sign": {"agree": 3, "disagree": 0}, "on_each_pair's_order": {"agree": 3, "disagree": 0}}, "RPBE against r²SCAN": {"on_each_member's_sign": {"agree": 3, "disagree": 0}, "on_each_pair's_order": {"agree": 3, "disagree": 0}, "mean_difference": -0.08, "mean_absolute_difference_as_percent_of_the_mean_size": 6.2, "mean_absolute_difference_in_changes_between_members_as_percent_of_their_mean_size": 8.7}, "PBEsol against r²SCAN": {"on_each_member's_sign": {"agree": 3, "disagree": 0}, "on_each_pair's_order": {"agree": 3, "disagree": 0}, "mean_difference": 0.0367, "mean_absolute_difference_as_percent_of_the_mean_size": 5.5, "mean_absolute_difference_in_changes_between_members_as_percent_of_their_mean_size": 10.0}}}, {"quantity": "shift from the substrate's own line, of a surface atom that the species has changed, in eV", "methods_and_checks": ["Plane-wave PAW DFT in VASP 6.6.1, as the difference of total energies with and without a core hole, corrected on a surface for the hole's periodic images. Each functional takes the same structure, which r²SCAN+rVV10 in our DFT code relaxed, mostly from a learned potential's proposal. Each element's binding energies are tied to one measured line, so the functionals' agreement on their size shows little, and it's their changes between members that test them. The runs have a frozen core, and on our test molecules r²SCAN's 2p shifts of Al, Si, P and S were on average 6 to 7% larger than all-electron PySCF's, by up to 0.6 eV, and some metals' were off by as large a share or more. A small shift whose initial- and final-state parts nearly cancel can be off by a larger one. A member with unlike atoms of an element gives the sort that its note names. Unless the quantity names an element, that atom can be of another element from one member to the next, as the one that binds comes first. Outside metals each face has its own zero, its vacuum level, so a change of binding energy between faces includes that of their potentials, and spectra wouldn't show it as it stands. Members can differ in their site and coverage, and their own records have the known errors."], "members": [{"member": "SiCl4", "note": "4f7/2 of surface Ir bonded to 9 Ir, and to Cl of the species; its sort is unchecked against measurements", "r²SCAN": -0.6, "RPBE": -0.59, "PBEsol": -0.56}, {"member": "SiBr4", "note": "4f7/2 of surface Ir bonded to O and 9 Ir, and to Si of the species; its sort is unchecked against measurements", "r²SCAN": -0.2, "RPBE": -0.2, "PBEsol": -0.2}, {"member": "SiMe4", "note": "4f7/2 of surface Ir bonded to H and 9 Ir; its sort is unchecked against measurements", "r²SCAN": -0.49, "RPBE": -0.49, "PBEsol": -0.47}], "agreement": {"margin": 0.1, "all methods": {"on_each_member's_sign": {"agree": 3, "disagree": 0}, "on_each_pair's_order": {"agree": 2, "disagree": 0, "too_close_to_tell": 1}}, "RPBE against r²SCAN": {"on_each_member's_sign": {"agree": 3, "disagree": 0}, "on_each_pair's_order": {"agree": 2, "disagree": 0, "too_close_to_tell": 1}, "mean_difference": 0.00333, "mean_absolute_difference_as_percent_of_the_mean_size": 0.8, "mean_absolute_difference_in_changes_between_members_as_percent_of_their_mean_size": 2.5}, "PBEsol against r²SCAN": {"on_each_member's_sign": {"agree": 3, "disagree": 0}, "on_each_pair's_order": {"agree": 2, "disagree": 0, "too_close_to_tell": 1}, "mean_difference": 0.02, "mean_absolute_difference_as_percent_of_the_mean_size": 4.7, "mean_absolute_difference_in_changes_between_members_as_percent_of_their_mean_size": 10.0}}}]}